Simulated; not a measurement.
{"formula": "MoCr4Ir", "space_group": "F-43m", "property": "orbital make-up of the electronic states", "method": {"name": "r²SCAN, with Löwdin's projections of the states", "program": "our DFT code", "known_error": "In our tests on 61 crystals, our DFT code and VASP agreed within 0.05 eV on a centre and 1 point on a share nine times in ten, but another choice of orbitals often changes a share by 10 to 60% of itself, and typically moves a centre by 0.1 eV, or by 0.3 for an early metal's d and 0.7 for a metal's p."}, "notes": ["Our DFT code projects the states on free atoms' orbitals, made orthogonal by Löwdin's method, and our own script averages over energy, so counts and shares are approximate.", "A shell's centre is the mean energy of the middle 80% of its filled states, over all its element's atoms, and its marks are the means around their 10% and 90% points. Its count includes its share of the bonds, so a formally empty shell has one too.", "Energies are from the Fermi level, and states are counted down to −12 eV, or −17 for Mo 4d and Cr 3d. A shell may have gaps between its marks, so its centre is a mean and needn't be a level. Weight in a distant band can pull a mark far out, and the centre too.", "Densities of states are of both spins, and are converged to about 5%, except beside narrow peaks and in dips. Those at the Fermi level are averaged over about 0.1 eV, so beside a steep edge they take in its tail.", "The rest of the states lies in shells that aren't named, such as most elements' outer s, or in no orbital, as between the atoms. Most metals' empty p shells aren't projected on, so their neighbours' counts and shares take in part of that weight.", "These states are calculated without spin–orbit coupling, which would split Ir 5d.", "The remaining notes are on the crystal's structure and ground state.", "r²SCAN puts the magnetic metals Cr, Fe and Co too low in energy beside many of their compounds, so one that has been made can seem unstable, most of all where that element is among its competing phases."], "caution": "The crystal's structure or ground state is in some doubt; see the notes after the results.", "structure": {"cell": {"a": 6.696}, "sites": [["Mo", "4a", 0, 0, 0], ["Cr", "16e", 0.6265, 0.6265, 0.6265], ["Ir", "4c", 0.25, 0.25, 0.25]], "relaxed_in": "r²SCAN", "starting_structure": "a calculated one from the Alexandria database"}, "values": {"filled_shells": {"Mo 4d": {"electrons_per_atom": 5.2, "centre_eV": -2.48, "lower_mark_eV": -5.0, "upper_mark_eV": -0.4}, "Cr 3d": {"electrons_per_atom": 5.1, "centre_eV": -2.3, "lower_mark_eV": -4.6, "upper_mark_eV": -0.5}, "Ir 5d": {"electrons_per_atom": 7.8, "centre_eV": -3.5, "lower_mark_eV": -5.0, "upper_mark_eV": -0.8}}, "states_at_the_fermi_level_per_eV_per_atom": 0.91, "mean_states_per_eV_per_atom_in_ranges_from_the_fermi_level": {"−1.5 to 0 eV": 1.04, "−0.3 to 0 eV": 0.81, "0 to 0.3 eV": 0.84, "0 to 1.5 eV": 1.08}, "shares_at_the_fermi_level_percent": {"Cr 3d": 64, "Mo 4d": 22, "Ir 5d": 11, "the rest": 3}, "states_at_the_fermi_level_per_eV_per_atom_of_its_element": {"Mo 4d": 1.19, "Cr 3d": 0.87, "Ir 5d": 0.59}}, "ground_state": {"method": "r²SCAN", "program": "our DFT code", "energy_above_hull_meV_per_atom": 268, "magnetic_order": "antiferromagnetic", "kind_of_order_is_decided_in_this_method": false}, "notes_on_the_results": {"notes": ["Within 1.5 eV of the Fermi level the density of states, per eV and atom and averaged over about 0.1 eV, is highest (2.07) at +1.25 eV. Within 1.5 eV of the Fermi level it is lowest (0.44) at +0.65 eV.", "The remaining notes are on the crystal's structure and ground state.", "The magnetic order is undecided, since the lowest states are too close to rank with confidence. DFT often gives a metal weak moments that the real one lacks, so this one's may not be real.", "In its magnetic order, a distortion strains the crystal by up to 0.5%, which is averaged out in the structure that is given."]}, "run_times": {"this_property": ["Our DFT code, r²SCAN single point with density of states (6 atoms, 11×11×11 k-mesh, 20×20×20 k-mesh for the density of states, spin-polarised): 2.4 min on 16 vCPUs (AMD EPYC)."]}}